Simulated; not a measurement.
{"film": "amorphous HfSiO₄", "gas": "NH₃", "bond": "Hf–O", "reaction": "Hf–O + NH₃ → Hf–NH₂ + H–O", "method": "Plane-wave PAW DFT in VASP 6.6.1, at Γ, in fixed periodic cells with one molecule and no spin. The learned potential PET-MAD, with D3(BJ), proposed paths from each bond's roomiest sides, chose the bonds that DFT repeats, and chose the optimiser's steps. r²SCAN+rVV10 converged every minimum and saddle on its own forces at 400 eV, and relaxed down both sides of each saddle. Vibrations, and the energies that an outcome or a doubt quotes, are also at those settings. The other energies are single points at those structures, at 600 eV and with harder PAW datasets for most non-metals, in r²SCAN+rVV10, r²SCAN, rev-vdW-DF2 and PBE0-D3(BJ), of which the last three may prefer other structures. The top and the products were also tried as a triplet and with opposed spins, in r²SCAN+rVV10.", "cells": "The film is modelled by 6 periodic cells, with no surface, which were chosen from 8 for a low energy, a wide gap and few dangling bonds. First the learned potential PET-MAD-S 1.6 quenched them from the melt at a median of about 70 K/ps, with springs to keep hot anions from pairing. r²SCAN, in an earlier build of our DFT code, then aged each by keeping whichever of over 100 local disturbances lowered it, and r²SCAN+rVV10 relaxed it to zero stress. This record uses 3 of them, with their atoms relaxed again in VASP.", "atoms_in_a_cell": {"Hf": 18, "O": 72, "Si": 18}, "check_against_measurements": "These reactions missed our check against the literature, which is thin, and covers only H₂O and H₂ at Si–O, Ge–O, Si–Si and Si–N. With zero-point energies, r²SCAN+rVV10's lowest energies of reaction were 0.5 to 1.6 eV under four measured enthalpies, in silica, a sodium silicate and amorphous silicon, with one sign right. That mean error of 1.1 eV, or 530% of their size, misses both our first mark of 35% and the looser 0.3 eV that replaced it. Looking afterwards, we found each measured value between our lowest and typical ones, so these quickly made cells' most strained bonds are probably weaker than those that such measurements see. Only two of three measured orders were right, as H₂ came out harder to free from silicon than from its nitride. Two barriers met their mark of 25% on average, which says little: H₂'s release from silicon was 36% too high, and SiO₂'s typical barrier for H₂O matched a value that a model only extrapolates from the growth of cracks.", "known_errors": "In 14 such reactions of small molecules, all four functionals put the top too low against CCSD(T), by 0.16 to 0.23 eV on average (12 to 18%). So their agreement doesn't bound the error, and a rate may be 10³ to 10⁴ times too high at 25 °C, though tunnelling would raise the true one. Their energies of reaction were 0.03 to 0.05 eV off (4 to 8%). At 26 bonds in films, none of them a sulphide or selenide, our second DFT code agreed in r²SCAN+rVV10 to about 0.01 eV (1 to 2%). So did a 2×2×2 mesh, but for In₂O₃ and silicon's Si–Si, where it was 0.05 to 0.08 eV higher (3 to 13%). The search can miss the molecule's lowest pose near a bond, which leaves a barrier too low. The rest is by the learned potential. In a cell twice as wide, tops moved by 0.05 eV on average (3%) and products by 0.08 eV (13%), mostly down. The choice of random bonds leaves a typical value unsure by about 0.2 eV (11% of a top, and 27% of an energy of reaction), and a lowest value depends on these cells' few most strained bonds. The search is less sure in a film with a metal. In three of six such cases, twice the effort found a top or products 0.3 to 0.4 eV lower (about half the lowest values' mean size). It moved medians by up to 0.4 eV (45% of their mean size) for H₂O, and by up to 1.9 eV (160%) for HBr in Al₂O₃, so a large molecule's typical values in a dense film mean little.", "definitions": "The molecule H–Y splits across one of the film's bonds M–X, to give M–Y and X–H. Here M is Hf, X is O, and Y is the molecule's N. At a metal, Y usually ends among several cations, of which M is only one and needn't be the nearest, so a film's different bonds can give much the same products. Energies over the free gas include the strain of making room in a cell of fixed volume, which a surface would spare, and which can outweigh the bonds' own energies in a dense film or for a large molecule. The molecule reacts alone, inside the film. A second molecule, a surface, a charge or a radical can lower the barrier greatly. Other reactions, as where H goes to an atom that isn't bonded to M, weren't searched, and may be easier or end lower. These products too may lie lower once they have moved further apart. The top is the path's highest saddle, and the barrier counts from the lowest minimum found before it, which is usually the intact molecule near the bond or bound to M. Its way through the film to that minimum isn't included, and may be the slower step. The potential also proposed other forms of the molecule and of the products near the path's two ends, and the ways between those and the path weren't followed. The energy of reaction is that of the products' lowest form found. Where the film relaxed lower once the gas was taken away, energies count from that. Rates are for one bond, by harmonic transition-state theory, with no tunnelling or back reaction. Only the molecule, M, X and X's own H vibrate, none more softly than 60 cm⁻¹. A prefactor goes with the barrier as given, and so holds the zero-point term. The rate at 1 bar is the rate once there times the chance that a molecule is there, in equilibrium with an ideal gas, and free energies have each gas at 1 bar. The film needn't last at these temperatures.", "search": "The cells have 328 such bonds. The potential searched 24 at random, and 24 more whose tops or products were their cell's lowest in a quicker look at the rest. At the random ones it found a saddle at 19, products that didn't last at 3 and other bonds reacting too or instead at 2. Those counts aren't DFT's.", "summary_eV": {"the lowest top over the free gas": {"r²SCAN+rVV10": -0.29, "r²SCAN": 0.01, "rev-vdW-DF2": -0.14, "PBE0-D3(BJ)": -0.23, "note": "M and X stay bonded."}, "the barrier at the bond with the lowest top": {"r²SCAN+rVV10": 0.43, "r²SCAN": 0.43, "rev-vdW-DF2": 0.46, "PBE0-D3(BJ)": 0.47, "note": "M and X stay bonded."}, "the lowest energy of reaction": {"r²SCAN+rVV10": -1.11, "r²SCAN": -0.8, "rev-vdW-DF2": -0.84, "PBE0-D3(BJ)": -1.1, "note": "M and X stay bonded."}, "a typical top over the free gas": {"r²SCAN+rVV10": 1.33, "r²SCAN": 1.66, "rev-vdW-DF2": 1.45, "PBE0-D3(BJ)": 1.38, "note": "It's over 3 bonds. M and X stay bonded at 3 of them."}, "a typical barrier": {"note": "None is given at a metal, where it would mostly measure dragging a bound molecule from another cation to a crowded bond."}, "a typical energy of reaction": {"r²SCAN+rVV10": 0.76, "r²SCAN": 1.09, "rev-vdW-DF2": 0.95, "PBE0-D3(BJ)": 0.78, "note": "It's over 3 bonds. M and X stay bonded at 3 of them."}}, "methods_agree_on": {"the sign of the lowest energy of reaction": true, "the sign of a typical energy of reaction": true, "the order of the bonds' tops": true, "the order of their energies of reaction": false}, "bonds": [{"cell": 1, "atoms_M_and_X": [3, 48], "chosen_for": "being typical", "outcome": "The path has one saddle. M and X stay bonded in the products.", "over_the_free_gas_and_the_bare_film_eV": {"before the top": {"r²SCAN+rVV10": -0.42, "r²SCAN": -0.1, "rev-vdW-DF2": -0.24, "PBE0-D3(BJ)": -0.39}, "top": {"r²SCAN+rVV10": 1.33, "r²SCAN": 1.66, "rev-vdW-DF2": 1.48, "PBE0-D3(BJ)": 1.38}, "products": {"r²SCAN+rVV10": 0.52, "r²SCAN": 0.86, "rev-vdW-DF2": 0.7, "PBE0-D3(BJ)": 0.55}}, "barrier_eV": {"r²SCAN+rVV10": 1.75, "r²SCAN": 1.76, "rev-vdW-DF2": 1.72, "PBE0-D3(BJ)": 1.77}, "r²SCAN+rVV10": {"zero-point_energies_to_add_eV": {"before the top": 0.18, "top": 0.03, "products": 0.14}, "top's_imaginary_wavenumber_with_the_rest_of_the_film_held_per_cm": 424, "bare_film": {"M's_neighbours_Å": "O 2.05, O 2.07, O 2.10, O 2.11, O 2.11, O 2.21", "X's_neighbours_Å": "Si 1.71, Hf 2.07, Hf 2.14", "angles_at_X_from_M_degrees": [100, 141], "distances_Å": {"M–X": 2.07}, "Bader_charges": {"M": 2.69, "X": -1.43}, "gap_at_Γ_eV": {"r²SCAN+rVV10": 4.64, "PBE0-D3(BJ)": 6.57}}, "before the top": {"distances_Å": {"M–X": 2.08, "M–Y": 2.3, "Y–H": 1.02, "X–H": 2.5}, "Bader_charges": {"M": 2.68, "X": -1.44, "Y": -1.28, "H": 0.48}, "Y's_neighbours_Å": "H 1.02, H 1.02, H 1.02, Hf 2.30", "gap_at_Γ_eV": {"r²SCAN+rVV10": 4.66, "PBE0-D3(BJ)": 6.56}}, "top": {"distances_Å": {"M–X": 2.2, "M–Y": 2.14, "Y–H": 1.64, "X–H": 1.07}, "Bader_charges": {"M": 2.65, "X": -1.42, "Y": -1.35, "H": 0.62}, "gap_at_Γ_eV": {"r²SCAN+rVV10": 3.33, "PBE0-D3(BJ)": 5.06}}, "products": {"distances_Å": {"M–X": 2.19, "M–Y": 2.16, "Y–H": 2.96, "X–H": 0.98}, "Bader_charges": {"M": 2.67, "X": -1.4, "Y": -1.39, "H": 0.66}, "Y's_neighbours_Å": "H 1.01, H 1.02, Hf 2.16, Hf 2.31", "other_bonds_changed": {"made": {"Hf–N(Y)": 1}}, "gap_at_Γ_eV": {"r²SCAN+rVV10": 4.44, "PBE0-D3(BJ)": 6.27}}, "atoms_about_M_at_the_top_Å": "Hf(M) 0.00 0.00 0.00; O 1.13 -1.75 -0.08; O -0.68 -0.41 1.98; N(Y) -0.78 0.62 -1.90; O -1.39 -1.54 -0.60; O 1.57 0.62 -1.37; O(X) -0.02 2.20 -0.09; O 1.75 0.92 1.08; H(H) -0.56 1.95 -0.98; H -0.19 0.91 -2.67; O -2.81 0.68 0.06; H -1.73 0.55 -2.26; Hf 2.20 2.45 -0.40; O -1.45 2.44 1.86; Si -0.35 3.45 1.18; O 1.23 3.45 -2.00; O 1.35 3.95 0.81; O -3.29 2.30 -2.06; O -1.10 3.17 -3.08; O -0.80 4.62 0.10", "rates": {"25 °C": {"log10_prefactor_per_s": 15.0, "log10_rate_once_there_per_s": -14.6, "log10_rate_at_1_bar_per_s": -18.3, "its_range_over_the_methods": [-23.8, -18.3], "free_energy_of_reaction_eV": 1.13}, "400 °C": {"log10_prefactor_per_s": 13.8, "log10_rate_once_there_per_s": 0.7, "log10_rate_at_1_bar_per_s": -5.8, "its_range_over_the_methods": [-8.2, -5.8], "free_energy_of_reaction_eV": 1.79}, "900 °C": {"log10_prefactor_per_s": 13.5, "log10_rate_once_there_per_s": 5.9, "log10_rate_at_1_bar_per_s": -1.3, "its_range_over_the_methods": [-2.7, -1.3], "free_energy_of_reaction_eV": 2.63}}}}, {"cell": 1, "atoms_M_and_X": [3, 88], "chosen_for": "being typical", "outcome": "The path has one saddle. M and X stay bonded in the products.", "over_the_free_gas_and_the_bare_film_eV": {"before the top": {"r²SCAN+rVV10": -0.42, "r²SCAN": -0.1, "rev-vdW-DF2": -0.24, "PBE0-D3(BJ)": -0.4}, "top": {"r²SCAN+rVV10": 1.49, "r²SCAN": 1.83, "rev-vdW-DF2": 1.57, "PBE0-D3(BJ)": 1.58}, "products": {"r²SCAN+rVV10": 1.27, "r²SCAN": 1.61, "rev-vdW-DF2": 1.37, "PBE0-D3(BJ)": 1.37}}, "barrier_eV": {"r²SCAN+rVV10": 1.91, "r²SCAN": 1.93, "rev-vdW-DF2": 1.81, "PBE0-D3(BJ)": 1.98}, "r²SCAN+rVV10": {"zero-point_energies_to_add_eV": {"before the top": 0.18, "top": 0.08, "products": 0.14}, "top's_imaginary_wavenumber_with_the_rest_of_the_film_held_per_cm": 316, "bare_film": {"M's_neighbours_Å": "O 2.05, O 2.07, O 2.10, O 2.11, O 2.11, O 2.21", "X's_neighbours_Å": "Si 1.63, Hf 2.11, Hf 2.37", "angles_at_X_from_M_degrees": [92, 135], "distances_Å": {"M–X": 2.11}, "Bader_charges": {"M": 2.69, "X": -1.49}, "gap_at_Γ_eV": {"r²SCAN+rVV10": 4.64, "PBE0-D3(BJ)": 6.57}}, "before the top": {"distances_Å": {"M–X": 2.12, "M–Y": 2.3, "Y–H": 1.02, "X–H": 2.3}, "Bader_charges": {"M": 2.68, "X": -1.49, "Y": -1.28, "H": 0.46}, "Y's_neighbours_Å": "H 1.02, H 1.02, H 1.02, Hf 2.30", "gap_at_Γ_eV": {"r²SCAN+rVV10": 4.65, "PBE0-D3(BJ)": 6.55}}, "top": {"distances_Å": {"M–X": 2.42, "M–Y": 2.2, "Y–H": 1.66, "X–H": 0.98}, "Bader_charges": {"M": 2.65, "X": -1.46, "Y": -1.4, "H": 0.66}, "other_bonds_changed": {"made": {"Hf–N(Y)": 1}}, "gap_at_Γ_eV": {"r²SCAN+rVV10": 4.36, "PBE0-D3(BJ)": 6.17}}, "products": {"distances_Å": {"M–X": 2.38, "M–Y": 2.22, "Y–H": 2.12, "X–H": 0.97}, "Bader_charges": {"M": 2.66, "X": -1.43, "Y": -1.4, "H": 0.65}, "Y's_neighbours_Å": "H 1.02, H 1.02, Hf 2.22, Hf 2.30", "other_bonds_changed": {"made": {"Hf–N(Y)": 1}}, "gap_at_Γ_eV": {"r²SCAN+rVV10": 4.45, "PBE0-D3(BJ)": 6.33}}, "atoms_about_M_at_the_top_Å": "Hf(M) 0.00 0.00 0.00; O -0.58 -0.42 1.92; O 0.21 2.07 0.07; O 1.22 -1.72 -0.19; O -1.34 -1.65 -0.45; N(Y) -0.62 -0.08 -2.11; O 2.08 0.70 0.83; O(X) 1.65 0.63 -1.66; H(H) 0.92 0.48 -2.31; O -2.66 0.63 0.00; H -1.56 -0.36 -2.38; H -0.51 0.71 -2.77; Hf -0.01 -2.58 -1.75; Hf 2.27 2.48 -0.43; Si 3.19 0.15 -2.16; O 1.75 -2.00 -3.04; O 3.86 -0.97 -1.18; O 1.31 3.38 -2.06; O 3.88 1.49 -1.53; O 0.46 -0.38 -4.75; O 3.01 0.04 -3.78; Si 1.89 -1.02 -4.34; O -2.08 -1.10 -4.42", "rates": {"25 °C": {"log10_prefactor_per_s": 14.4, "log10_rate_once_there_per_s": -17.9, "log10_rate_at_1_bar_per_s": -21.6, "its_range_over_the_methods": [-27.3, -21.6], "free_energy_of_reaction_eV": 1.88}, "400 °C": {"log10_prefactor_per_s": 13.6, "log10_rate_once_there_per_s": -0.7, "log10_rate_at_1_bar_per_s": -7.1, "its_range_over_the_methods": [-9.6, -7.1], "free_energy_of_reaction_eV": 2.54}, "900 °C": {"log10_prefactor_per_s": 13.5, "log10_rate_once_there_per_s": 5.3, "log10_rate_at_1_bar_per_s": -1.9, "its_range_over_the_methods": [-3.4, -1.9], "free_energy_of_reaction_eV": 3.37}}}}, {"cell": 2, "atoms_M_and_X": [15, 65], "chosen_for": "being typical", "outcome": "The path has one saddle. The barrier counts from another minimum of the molecule's, which lies 1.26 eV under the path's start. The molecule rests on another atom than M, and the barrier includes its move from there, where it may split more easily. M and X stay bonded in the products.", "over_the_free_gas_and_the_bare_film_eV": {"before the top": {"r²SCAN+rVV10": -0.92, "r²SCAN": -0.61, "rev-vdW-DF2": -0.79, "PBE0-D3(BJ)": -0.86}, "top": {"r²SCAN+rVV10": 1.18, "r²SCAN": 1.5, "rev-vdW-DF2": 1.3, "PBE0-D3(BJ)": 1.18}, "products": {"r²SCAN+rVV10": 0.48, "r²SCAN": 0.8, "rev-vdW-DF2": 0.76, "PBE0-D3(BJ)": 0.43}}, "barrier_eV": {"r²SCAN+rVV10": 2.1, "r²SCAN": 2.11, "rev-vdW-DF2": 2.09, "PBE0-D3(BJ)": 2.04}, "r²SCAN+rVV10": {"zero-point_energies_to_add_eV": {"before the top": 0.16, "top": 0.08, "products": 0.14}, "top's_imaginary_wavenumber_with_the_rest_of_the_film_held_per_cm": 339, "bare_film": {"M's_neighbours_Å": "O 2.02, O 2.04, O 2.11, O 2.14, O 2.15, O 2.16, O 2.32", "X's_neighbours_Å": "Hf 2.02, Hf 2.16, Hf 2.28", "angles_at_X_from_M_degrees": [90, 147], "distances_Å": {"M–X": 2.16}, "Bader_charges": {"M": 2.64, "X": -1.32}, "gap_at_Γ_eV": {"r²SCAN+rVV10": 4.76, "PBE0-D3(BJ)": 6.71}}, "before the top": {"distances_Å": {"M–X": 2.17, "M–Y": 4.52, "Y–H": 1.04, "X–H": 3.76}, "Bader_charges": {"M": 2.64, "X": -1.31, "Y": -1.31, "H": 0.48}, "Y's_neighbours_Å": "H 1.02, H 1.02, H 1.04, Hf 2.26", "other_bonds_changed": {"made": {"Hf–N(Y)": 1}}, "gap_at_Γ_eV": {"r²SCAN+rVV10": 4.73, "PBE0-D3(BJ)": 6.68}}, "top": {"distances_Å": {"M–X": 2.5, "M–Y": 2.32, "Y–H": 1.69, "X–H": 1.01}, "Bader_charges": {"M": 2.62, "X": -1.35, "Y": -1.4, "H": 0.64}, "other_bonds_changed": {"made": {"Hf–N(Y)": 1}}, "gap_at_Γ_eV": {"r²SCAN+rVV10": 4.19, "PBE0-D3(BJ)": 6.06}}, "products": {"distances_Å": {"M–X": 2.28, "M–Y": 2.45, "Y–H": 2.56, "X–H": 0.97}, "Bader_charges": {"M": 2.66, "X": -1.32, "Y": -1.43, "H": 0.63}, "Y's_neighbours_Å": "H 1.02, H 1.03, Hf 2.15, Hf 2.45", "other_bonds_changed": {"made": {"Hf–O": 1, "Hf–N(Y)": 1}}, "gap_at_Γ_eV": {"r²SCAN+rVV10": 4.85, "PBE0-D3(BJ)": 6.73}}, "atoms_about_M_at_the_top_Å": "Hf(M) 0.00 0.00 0.00; O 1.60 -1.19 -0.19; O -1.37 -1.33 0.83; O 0.80 0.66 -1.80; O -0.22 0.56 2.06; O 1.71 1.32 0.57; N(Y) -0.54 2.25 -0.14; H(H) -1.95 1.32 -0.14; O -1.01 -1.45 -1.58; O(X) -2.28 0.63 -0.80; H -0.41 2.90 0.64; H -1.08 2.82 -0.80; Hf 1.59 2.73 -0.88; Hf -2.92 -1.48 -0.62; Hf -1.66 1.76 2.75; O -2.97 2.30 1.40; O 0.62 3.03 -2.71; O -4.02 -0.89 1.10; Hf -3.17 1.87 -2.27; O 0.82 4.30 0.24; O -4.42 -0.10 -1.76; O -4.50 2.64 -0.73", "rates": {"25 °C": {"log10_prefactor_per_s": 14.0, "log10_rate_once_there_per_s": -21.5, "log10_rate_at_1_bar_per_s": -21.5, "its_range_over_the_methods": [-22.0, -20.5], "free_energy_of_reaction_eV": 1.09}, "400 °C": {"log10_prefactor_per_s": 13.4, "log10_rate_once_there_per_s": -2.3, "log10_rate_at_1_bar_per_s": -4.9, "its_range_over_the_methods": [-7.2, -4.9], "free_energy_of_reaction_eV": 1.75}, "900 °C": {"log10_prefactor_per_s": 13.2, "log10_rate_once_there_per_s": 4.2, "log10_rate_at_1_bar_per_s": -0.8, "its_range_over_the_methods": [-2.1, -0.8], "free_energy_of_reaction_eV": 2.59}}}}, {"cell": 2, "atoms_M_and_X": [17, 34], "chosen_for": "a low top", "outcome": "The path has one saddle. The molecule rests on another atom than M, and the barrier includes its move from there, where it may split more easily. M and X stay bonded in the products.", "over_the_free_gas_and_the_bare_film_eV": {"before the top": {"r²SCAN+rVV10": -0.72, "r²SCAN": -0.43, "rev-vdW-DF2": -0.6, "PBE0-D3(BJ)": -0.69}, "top": {"r²SCAN+rVV10": -0.29, "r²SCAN": 0.01, "rev-vdW-DF2": -0.14, "PBE0-D3(BJ)": -0.23}, "products": {"r²SCAN+rVV10": -0.94, "r²SCAN": -0.64, "rev-vdW-DF2": -0.71, "PBE0-D3(BJ)": -0.92}}, "barrier_eV": {"r²SCAN+rVV10": 0.43, "r²SCAN": 0.43, "rev-vdW-DF2": 0.46, "PBE0-D3(BJ)": 0.47}, "r²SCAN+rVV10": {"zero-point_energies_to_add_eV": {"before the top": 0.15, "top": 0.0, "products": 0.1}, "top's_imaginary_wavenumber_with_the_rest_of_the_film_held_per_cm": 592, "bare_film": {"M's_neighbours_Å": "O 1.93, O 2.01, O 2.01, O 2.10, O 2.16, O 2.51", "X's_neighbours_Å": "Hf 1.93, Hf 1.94", "angles_at_X_from_M_degrees": [144], "distances_Å": {"M–X": 1.93}, "Bader_charges": {"M": 2.61, "X": -1.23}, "gap_at_Γ_eV": {"r²SCAN+rVV10": 4.76, "PBE0-D3(BJ)": 6.71}}, "before the top": {"distances_Å": {"M–X": 1.95, "M–Y": 3.05, "Y–H": 1.04, "X–H": 1.66}, "Bader_charges": {"M": 2.56, "X": -1.25, "Y": -1.36, "H": 0.5}, "Y's_neighbours_Å": "H 1.02, H 1.03, H 1.04, Hf 2.26", "other_bonds_changed": {"made": {"Hf–O": 2, "Hf–N(Y)": 1}, "parted": {"Hf–O": 1, "Hf(M)–O": 1}}, "gap_at_Γ_eV": {"r²SCAN+rVV10": 4.63, "PBE0-D3(BJ)": 6.59}}, "top": {"distances_Å": {"M–X": 2.04, "M–Y": 2.59, "Y–H": 1.36, "X–H": 1.14}, "Bader_charges": {"M": 2.6, "X": -1.28, "Y": -1.43, "H": 0.58}, "other_bonds_changed": {"made": {"Hf–O": 1, "Hf–N(Y)": 1}, "parted": {"Hf–O": 1, "Hf(M)–O": 1}}, "gap_at_Γ_eV": {"r²SCAN+rVV10": 4.66, "PBE0-D3(BJ)": 6.62}}, "products": {"distances_Å": {"M–X": 2.12, "M–Y": 2.2, "Y–H": 3.05, "X–H": 0.97}, "Bader_charges": {"M": 2.61, "X": -1.29, "Y": -1.43, "H": 0.66}, "Y's_neighbours_Å": "H 1.02, H 1.02, Hf 2.20, Hf 2.23", "other_bonds_changed": {"made": {"Hf–O": 1, "Hf–N(Y)": 1}, "parted": {"Hf–O": 1}}, "gap_at_Γ_eV": {"r²SCAN+rVV10": 4.67, "PBE0-D3(BJ)": 6.63}}, "atoms_about_M_at_the_top_Å": "Hf(M) 0.00 0.00 0.00; O 0.80 -1.50 0.83; O(X) -0.25 1.04 1.74; O 1.51 1.18 -0.74; O -1.61 -1.18 -0.57; H(H) -0.59 1.84 1.01; O 0.45 -0.55 -2.14; N(Y) -0.91 2.41 -0.18; Si 1.51 0.73 -2.27; H -0.03 2.80 -0.53; O -1.64 0.80 -2.54; H -1.32 3.21 0.31; O 0.57 -0.70 3.51; Hf -2.38 2.39 -1.81; Hf 0.59 1.39 3.54; O 1.67 2.93 2.87; O -1.00 2.26 4.30; O -1.65 4.44 -1.62; O -1.32 4.36 2.13", "rates": {"25 °C": {"log10_prefactor_per_s": 15.0, "log10_rate_once_there_per_s": 7.7, "log10_rate_at_1_bar_per_s": 7.7, "its_range_over_the_methods": [4.7, 7.7], "free_energy_of_reaction_eV": -0.37}, "400 °C": {"log10_prefactor_per_s": 13.8, "log10_rate_once_there_per_s": 10.6, "log10_rate_at_1_bar_per_s": 6.7, "its_range_over_the_methods": [4.5, 6.7], "free_energy_of_reaction_eV": 0.26}, "900 °C": {"log10_prefactor_per_s": 13.5, "log10_rate_once_there_per_s": 11.6, "log10_rate_at_1_bar_per_s": 5.9, "its_range_over_the_methods": [4.6, 5.9], "free_energy_of_reaction_eV": 1.05}}}}, {"cell": 3, "atoms_M_and_X": [3, 40], "chosen_for": "a low top and low products", "outcome": "The path has one saddle. The molecule rests on another atom than M, and the barrier includes its move from there, where it may split more easily. M and X stay bonded in the products.", "over_the_free_gas_and_the_bare_film_eV": {"before the top": {"r²SCAN+rVV10": -1.78, "r²SCAN": -1.48, "rev-vdW-DF2": -1.51, "PBE0-D3(BJ)": -1.76}, "top": {"r²SCAN+rVV10": 0.01, "r²SCAN": 0.3, "rev-vdW-DF2": 0.28, "PBE0-D3(BJ)": 0.02}, "products": {"r²SCAN+rVV10": -1.11, "r²SCAN": -0.8, "rev-vdW-DF2": -0.84, "PBE0-D3(BJ)": -1.1}}, "barrier_eV": {"r²SCAN+rVV10": 1.79, "r²SCAN": 1.79, "rev-vdW-DF2": 1.8, "PBE0-D3(BJ)": 1.78}, "r²SCAN+rVV10": {"zero-point_energies_to_add_eV": {"before the top": 0.14, "top": -0.01, "products": 0.09}, "top's_imaginary_wavenumber_with_the_rest_of_the_film_held_per_cm": 693, "bare_film": {"M's_neighbours_Å": "O 1.97, O 2.04, O 2.07, O 2.08, O 2.13, O 2.20", "X's_neighbours_Å": "Hf 1.95, Hf 1.97", "angles_at_X_from_M_degrees": [107], "distances_Å": {"M–X": 1.97}, "Bader_charges": {"M": 2.64, "X": -1.21}, "gap_at_Γ_eV": {"r²SCAN+rVV10": 4.79, "PBE0-D3(BJ)": 6.72}}, "before the top": {"distances_Å": {"M–X": 1.96, "M–Y": 3.59, "Y–H": 1.02, "X–H": 2.8}, "Bader_charges": {"M": 2.63, "X": -1.2, "Y": -1.3, "H": 0.42}, "Y's_neighbours_Å": "H 1.02, H 1.02, H 1.03, Hf 2.30", "other_bonds_changed": {"made": {"Hf–N(Y)": 1}}, "gap_at_Γ_eV": {"r²SCAN+rVV10": 4.91, "PBE0-D3(BJ)": 6.84}}, "top": {"distances_Å": {"M–X": 2.04, "M–Y": 3.37, "Y–H": 1.57, "X–H": 1.1}, "Bader_charges": {"M": 2.65, "X": -1.28, "Y": -1.41, "H": 0.59}, "other_bonds_changed": {"made": {"Hf–N(Y)": 1}}, "gap_at_Γ_eV": {"r²SCAN+rVV10": 3.78, "PBE0-D3(BJ)": 5.58}}, "products": {"distances_Å": {"M–X": 2.13, "M–Y": 2.31, "Y–H": 3.56, "X–H": 0.97}, "Bader_charges": {"M": 2.67, "X": -1.32, "Y": -1.43, "H": 0.66}, "Y's_neighbours_Å": "H 1.02, H 1.02, Hf 2.20, Hf 2.31", "other_bonds_changed": {"made": {"Hf–N(Y)": 1}}, "gap_at_Γ_eV": {"r²SCAN+rVV10": 4.87, "PBE0-D3(BJ)": 6.8}}, "atoms_about_M_at_the_top_Å": "Hf(M) 0.00 0.00 0.00; O -0.91 -1.52 -1.00; O 1.27 1.58 -0.15; O(X) -0.74 0.43 1.86; O -1.13 1.45 -0.94; O 0.65 -1.64 1.14; O 1.68 -0.80 -1.02; H(H) 0.23 0.72 2.29; Hf -0.20 -1.27 3.01; N(Y) 1.46 0.09 3.03; H 2.32 -0.20 2.56; O 0.02 2.74 3.17; H 1.72 0.62 3.87; O -2.04 -1.31 3.92; O 0.25 -1.02 5.29", "rates": {"25 °C": {"log10_prefactor_per_s": 14.9, "log10_rate_once_there_per_s": -15.3, "log10_rate_at_1_bar_per_s": -15.3, "its_range_over_the_methods": [-15.5, -15.1], "free_energy_of_reaction_eV": -0.56}, "400 °C": {"log10_prefactor_per_s": 13.7, "log10_rate_once_there_per_s": 0.3, "log10_rate_at_1_bar_per_s": 0.3, "its_range_over_the_methods": [0.2, 0.4], "free_energy_of_reaction_eV": 0.06}, "900 °C": {"log10_prefactor_per_s": 13.4, "log10_rate_once_there_per_s": 5.7, "log10_rate_at_1_bar_per_s": 4.8, "its_range_over_the_methods": [3.6, 4.8], "free_energy_of_reaction_eV": 0.83}}}}], "run_times": ["r²SCAN+rVV10 relaxation of the film alone, in VASP, 3 runs (108 atoms): 361 to 947 s each on 16 vCPUs (AMD EPYC).", "a search for the reaction's paths with the learned potential PET-MAD and D3(BJ), 3 runs (112 atoms): 4,519 to 7,408 s each on 8 vCPUs (AMD EPYC).", "r²SCAN+rVV10 search for the saddle and its two sides, in VASP, with the learned potential PET-MAD choosing the steps, 5 runs (112 atoms): 1,965 to 2,584 s each on 16 vCPUs (AMD EPYC, Intel Xeon).", "r²SCAN+rVV10 relaxation of the products, in VASP, with the learned potential PET-MAD choosing the steps, 5 runs (112 atoms): 238 to 656 s each on 16 vCPUs (AMD EPYC, Intel Xeon).", "single points in r²SCAN+rVV10, then rev-vdW-DF2, then r²SCAN, then PBE0-D3(BJ), in VASP, 19 runs (4 to 112 atoms): 165 to 3,604 s each on 16 vCPUs (AMD EPYC, Intel Xeon).", "r²SCAN+rVV10 vibrations of the reacting atoms, by finite differences, in VASP, 20 runs (108 to 112 atoms): 686 to 3,867 s each on 16 vCPUs (AMD EPYC, Intel Xeon).", "r²SCAN+rVV10 single points with no spin, opposed spins and as a triplet, in VASP, 10 runs (112 atoms): 1,230 to 3,360 s each on 16 vCPUs (AMD EPYC, Intel Xeon).", "r²SCAN+rVV10 relaxation of the film once the gas is taken out, in VASP, with the learned potential PET-MAD choosing the steps, 5 runs (108 atoms): 489 to 973 s each on 16 vCPUs (AMD EPYC, Intel Xeon).", "r²SCAN+rVV10 relaxation and vibrations of the free gas, in VASP (4 atoms): 650 s on 16 vCPUs (Intel Xeon)."]}